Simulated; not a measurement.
{"material": "Hf0.75Zr0.25O2 with Al on 12.5% of the cation sites and compensating vacancies on 3.12% of the O sites, stress-free", "wanted": "its permittivity, stiffness and piezoelectric constants", "series": ["Fluorite oxides with 4 Al on cation sites and 2 anion vacancies, in a cell of 32 formula units, stress-free: the host changes", "Hf0.75Zr0.25O2 with 2n Al on cation sites and n anion vacancies, in a cell of 32 formula units, stress-free: the number n changes", "Hf0.75Zr0.25O2 with 4 X on cation sites and 2 anion vacancies, in a cell of 32 formula units, stress-free: the element X changes"], "method": "Plane-wave PAW DFT in our DFT code, at 0 K, in a neutral periodic cell of 32 formula units, Hf21Zr7Al4O62, with a smooth cutoff centred at 570 eV (510 in HSE06). Structures were searched with the learned potential PET-MAD, and relaxed on the forces of r²SCAN+rVV10. The cations are in one fixed quasi-random arrangement. Vacancies and guest anions are on the lowest sites that a search of each stress-free phase found. The search for the tetragonal phase leans against forms in which Hf and Zr lose their eighth bond, so such a form can lie lower. The cell's edges are relaxed and its angles held, but for the monoclinic one. Values in r²SCAN, PBEsol, LDA and HSE06 are each relaxed again in that functional, on its own lattice. Gaps are between the last filled and the first empty level on four k-points that include Γ, after a search for lower electronic states. Optical permittivities and Born charges are by perturbation theory, on k-points that our DFT code refines. The ions' harmonic response, the stiffness and the Berry phases are by finite differences on the k-point (¼, ¼, ¼), and in HSE06 on those four points.", "definitions": "Permittivities are relative and at fixed strain, stiffnesses are at fixed field, and piezoelectric constants are the proper ones. All are those of one domain, with no part from moving walls, hopping defects or a change of phase. Axes 1, 2 and 3 are x, y and z, which lie along or near each cell's a, b and c. In the polar phase a is the long axis, and c points along the polarisation as counted from the fluorite structure. The tetragonal phase has a cell like the fluorite's, and its fourfold axis is that of its largest shift, which is usually a. d33f is along c, with the plane across it clamped. A mean is a third of the trace. The effective polar frequency is that at which one vibration with all the Born charges' strength would give the ions' part of the permittivity. The shifts are means along axis 3, for a field or a strain along it, and linearity is tested only there. Coordinations are Hoppe's effective ones.", "known_errors": ["Mean errors of r²SCAN+rVV10 against measurements at room temperature, with marks that were set beforehand: monoclinic and polar fluorites' static permittivity, 17% on 4 values (mark 25%); bulk yttria-stabilised zirconia's static permittivity, 21% on 4 values (mark 20%) and 44% on 1 change with doping, which misses; doped tetragonal and cubic films' static permittivity, 41% on 6 values (mark 25%), which misses; yttria-stabilised zirconia's optical permittivity, 9% on 1 value (mark 10%).", "For HfO2 and its alloys alone, the sizes were off by these amounts: static permittivity −31 to +145% (8 values).", "For ZrO2 and its alloys alone, the sizes were off by these amounts: static permittivity −11 to +27% (6 values); optical permittivity +9% (1 value).", "Laboratories differ by up to about half on these permittivities. Stiffnesses, piezoelectric constants, strained films and uncompensated vacancies weren't checked against measurements.", "Against denser k-meshes, in one or two doped cells, the semilocal permittivities, stiffnesses and e33 moved by 0.2% at most, and the shears' e by under 2%, but the one k-point splits tetragonal HfO2's two equal principal values by up to 6%.", "In 16 polar cells VASP, along our DFT code's patterns of shifts, differed on average by 2.9% in the ions' part of ε33, 3.7% in e33 and 0.6% in C33.", "In 3 doped hafnias, the standard deviation between two or three quasi-random arrangements was 0 to 2% in the monoclinic phase's mean static permittivity, 1 to 5% in the polar one's, 18 to 39% in the tetragonal one's and 7 to 43% in e33.", "In 5 doped zirconias, the standard deviation between two or three quasi-random arrangements was 0 to 1% in the monoclinic phase's mean static permittivity, 1 to 10% in the polar one's, 2 to 7% in the tetragonal one's and 3 to 32% in e33."], "doubts": ["Some of these results are doubtful; see the notes after them."], "phases": {"polar orthorhombic (Pca2₁)": {"mean_static_permittivity": {"r²SCAN+rVV10": 24.4, "r²SCAN": 25.7, "PBEsol": 25.6, "LDA": 24.1, "HSE06": 25.2}, "static_permittivity_11_22_33": {"r²SCAN+rVV10": [19.1, 24.6, 29.4], "r²SCAN": [19.6, 25.7, 31.8], "PBEsol": [20.3, 26.2, 30.4], "LDA": [19.3, 24.6, 28.6], "HSE06": [19.4, 24.8, 31.5]}, "mean_optical_permittivity": {"r²SCAN+rVV10": 4.57, "r²SCAN": 4.53, "PBEsol": 4.96, "LDA": 4.98, "HSE06": 4.26}, "e33_C_per_m2": {"r²SCAN+rVV10": -2.38, "r²SCAN": -2.58, "PBEsol": -2.28, "LDA": -2.34, "HSE06": -2.64}, "e31_C_per_m2": {"r²SCAN+rVV10": -2.01, "r²SCAN": -2.34, "PBEsol": -1.97, "LDA": -1.66, "HSE06": -2.57}, "e32_C_per_m2": {"r²SCAN+rVV10": -1.47, "r²SCAN": -1.26, "PBEsol": -1.53, "LDA": -1.69, "HSE06": -1.2}, "e15_C_per_m2": {"r²SCAN+rVV10": -0.17, "r²SCAN": -0.09, "PBEsol": -0.19, "LDA": -0.11, "HSE06": -0.11}, "e24_C_per_m2": {"r²SCAN+rVV10": 0.58, "r²SCAN": 0.58, "PBEsol": 0.6, "LDA": 0.66, "HSE06": 0.47}, "d33_pm_per_V": {"r²SCAN+rVV10": -5.6, "r²SCAN": -7.8, "PBEsol": -5.4, "LDA": -5.3, "HSE06": -8.4}, "d31_pm_per_V": {"r²SCAN+rVV10": -6.4, "r²SCAN": -10.2, "PBEsol": -6.5, "LDA": -4.0, "HSE06": -13.2}, "d32_pm_per_V": {"r²SCAN+rVV10": -0.4, "r²SCAN": 2.0, "PBEsol": -0.9, "LDA": -2.0, "HSE06": 3.1}, "d15_pm_per_V": {"r²SCAN+rVV10": -3.6, "r²SCAN": -2.1, "PBEsol": -4.3, "LDA": -2.3, "HSE06": -4.5}, "d24_pm_per_V": {"r²SCAN+rVV10": 6.4, "r²SCAN": 4.8, "PBEsol": 7.2, "LDA": 7.8, "HSE06": 2.9}, "d33f_pm_per_V": {"r²SCAN+rVV10": -6.86, "r²SCAN": -8.01, "PBEsol": -6.93, "LDA": -6.8, "HSE06": -8.07}, "C11_C22_C33_GPa": {"r²SCAN+rVV10": [270, 370, 350], "r²SCAN": [241, 369, 334], "PBEsol": [259, 351, 335], "LDA": [295, 366, 356], "HSE06": [213, 371, 330]}, "C23_C13_C12_GPa": {"r²SCAN+rVV10": [124, 69, 114], "r²SCAN": [124, 51, 111], "PBEsol": [117, 69, 108], "LDA": [122, 88, 119], "HSE06": [123, 34, 104]}, "C44_C55_C66_GPa": {"r²SCAN+rVV10": [81, 47, 95], "r²SCAN": [80, 31, 83], "PBEsol": [75, 44, 91], "LDA": [80, 55, 102], "HSE06": [82, 24, 78]}, "Hill_bulk_and_shear_moduli_GPa": {"r²SCAN+rVV10": [174, 85], "r²SCAN": [160, 73], "PBEsol": [166, 80], "LDA": [183, 89], "HSE06": [149, 68]}, "gap_eV": {"r²SCAN+rVV10": 4.32, "r²SCAN": 4.38, "PBEsol": 3.83, "LDA": 3.78, "HSE06": 5.51}, "lattice_constants_A": {"r²SCAN+rVV10": [5.259, 4.982, 5.038], "r²SCAN": [5.287, 4.99, 5.056], "PBEsol": [5.251, 4.983, 5.034], "LDA": [5.19, 4.945, 4.989], "HSE06": [5.289, 4.987, 5.058]}, "what_explains_them_in_r²SCAN+rVV10": {"volume_per_cation_site_A3": 33.0, "density_g_per_cm3": 8.628, "by_element": {"Al": {"coordination": 5.0, "bond_A": 1.886, "bader_charge_e": 2.59, "mean_born_charge_e": 3.28, "shift_against_O_pm_per_MV_per_cm": 0.55, "shift_against_O_pm_per_percent_of_strain": -0.88}, "Hf": {"coordination": 6.2, "bond_A": 2.108, "bader_charge_e": 2.72, "mean_born_charge_e": 5.11, "shift_against_O_pm_per_MV_per_cm": 1.15, "shift_against_O_pm_per_percent_of_strain": -1.52}, "Zr": {"coordination": 6.5, "bond_A": 2.14, "bader_charge_e": 2.69, "mean_born_charge_e": 5.26, "shift_against_O_pm_per_MV_per_cm": 1.19, "shift_against_O_pm_per_percent_of_strain": -1.95}, "O": {"coordination": 3.1, "bond_A": 2.08, "bader_charge_e": -1.39, "mean_born_charge_e": -2.54}}, "largest_shear_stress_that_the_held_shape_leaves_GPa": 0.8, "anions'_mean_polar_shift_A": 0.195, "vacancies'_and_guest_anions'_sites": [{"what": "anion vacancy", "bonded_sites": ["Al", "Hf", "Hf", "Hf"], "nearest_dopant_A": 2.1, "nearest_vacancy_A": 6.0}, {"what": "anion vacancy", "bonded_sites": ["Al", "Al", "Hf", "Hf"], "nearest_dopant_A": 2.1, "nearest_vacancy_A": 6.0}], "effective_polar_frequency_per_cm": 283, "ions'_part_of_the_permittivity_33": {"linear": 24.9, "between fields of ±1 MV/cm": 25.1}, "with_the_ions_clamped": {"e33_C_per_m2": 0.48, "C33_GPa": 443}, "ions'_part_of_e33_C_per_m2": {"linear": -2.86, "between strains of ±0.5%": -2.88}}}, "tetragonal (P4₂/nmc)": {"mean_static_permittivity": {"r²SCAN+rVV10": 39.9, "r²SCAN": 33.6, "PBEsol": 30.8, "LDA": 29.4, "HSE06": 32.5}, "static_permittivity's_principal_values": {"r²SCAN+rVV10": [18.3, 26.0, 75.5], "r²SCAN": [18.8, 29.5, 52.4], "PBEsol": [19.6, 28.1, 44.7], "LDA": [18.9, 26.1, 43.3], "HSE06": [18.4, 30.2, 48.8]}, "mean_optical_permittivity": {"r²SCAN+rVV10": 4.58, "r²SCAN": 4.55, "PBEsol": 4.97, "LDA": 4.98, "HSE06": 4.27}, "Hill_bulk_and_shear_moduli_GPa": {"r²SCAN+rVV10": [184, 63]}, "gap_eV": {"r²SCAN+rVV10": 4.45, "r²SCAN": 4.48, "PBEsol": 3.91, "LDA": 3.88, "HSE06": 5.72}, "lattice_constants_A": {"r²SCAN+rVV10": [5.165, 5.043, 5.036], "r²SCAN": [5.19, 5.053, 5.05], "PBEsol": [5.157, 5.041, 5.035], "LDA": [5.101, 4.999, 4.996], "HSE06": [5.198, 5.049, 5.052]}, "share_of_Hf_and_Zr_with_eight_bonds_of_those_that_vacancies_allow": {"r²SCAN+rVV10": 0.52, "r²SCAN": 0.52, "PBEsol": 0.48, "LDA": 0.62, "HSE06": 0.48}, "what_explains_them_in_r²SCAN+rVV10": {"volume_per_cation_site_A3": 32.79, "density_g_per_cm3": 8.682, "by_element": {"Al": {"coordination": 4.5, "bond_A": 1.842, "bader_charge_e": 2.59, "mean_born_charge_e": 3.2, "shift_against_O_pm_per_MV_per_cm": 0.64}, "Hf": {"coordination": 6.4, "bond_A": 2.117, "bader_charge_e": 2.72, "mean_born_charge_e": 5.13, "shift_against_O_pm_per_MV_per_cm": 1.5}, "Zr": {"coordination": 6.7, "bond_A": 2.152, "bader_charge_e": 2.69, "mean_born_charge_e": 5.23, "shift_against_O_pm_per_MV_per_cm": 1.03}, "O": {"coordination": 3.1, "bond_A": 2.079, "bader_charge_e": -1.39, "mean_born_charge_e": -2.53}}, "largest_shear_stress_that_the_held_shape_leaves_GPa": 1.1, "anions'_mean_tetragonal_shift_along_a_b_c_A": [0.32, 0.02, 0.04], "vacancies'_and_guest_anions'_sites": [{"what": "anion vacancy", "bonded_sites": ["Al", "Al", "Hf", "Hf"], "nearest_dopant_A": 2.1, "nearest_vacancy_A": 6.3}, {"what": "anion vacancy", "bonded_sites": ["Hf", "Hf", "Hf", "Hf"], "nearest_dopant_A": 4.1, "nearest_vacancy_A": 6.3}], "effective_polar_frequency_per_cm": 211, "ions'_part_of_the_permittivity_33": {"linear": 34.8, "between fields of ±1 MV/cm": 30.0}}}, "monoclinic (P2₁/c)": {"mean_static_permittivity": {"r²SCAN+rVV10": 17.7, "r²SCAN": 18.0, "PBEsol": 18.3, "LDA": 17.3, "HSE06": 17.4}, "static_permittivity's_principal_values": {"r²SCAN+rVV10": [14.7, 18.2, 20.3], "r²SCAN": [14.9, 18.6, 20.4], "PBEsol": [15.3, 18.8, 21.0], "LDA": [14.6, 17.8, 19.4], "HSE06": [14.7, 18.0, 19.5]}, "mean_optical_permittivity": {"r²SCAN+rVV10": 4.42, "r²SCAN": 4.39, "PBEsol": 4.78, "LDA": 4.8, "HSE06": 4.13}, "Hill_bulk_and_shear_moduli_GPa": {"r²SCAN+rVV10": [201, 82]}, "gap_eV": {"r²SCAN+rVV10": 4.37, "r²SCAN": 4.42, "PBEsol": 3.85, "LDA": 3.78, "HSE06": 5.57}, "lattice_constants_A": {"r²SCAN+rVV10": [5.307, 5.092, 5.087], "r²SCAN": [5.325, 5.104, 5.099], "PBEsol": [5.295, 5.089, 5.1], "LDA": [5.241, 5.046, 5.065], "HSE06": [5.32, 5.107, 5.096]}, "what_explains_them_in_r²SCAN+rVV10": {"angles_deg": [90.0, 90.0, 98.7], "volume_per_cation_site_A3": 33.97, "density_g_per_cm3": 8.382, "by_element": {"Al": {"coordination": 5.2, "bond_A": 1.902, "bader_charge_e": 2.59, "mean_born_charge_e": 3.29, "shift_against_O_pm_per_MV_per_cm": 0.51}, "Hf": {"coordination": 6.3, "bond_A": 2.105, "bader_charge_e": 2.72, "mean_born_charge_e": 5.05, "shift_against_O_pm_per_MV_per_cm": 0.58}, "Zr": {"coordination": 6.4, "bond_A": 2.127, "bader_charge_e": 2.68, "mean_born_charge_e": 5.09, "shift_against_O_pm_per_MV_per_cm": 0.56}, "O": {"coordination": 3.2, "bond_A": 2.08, "bader_charge_e": -1.39, "mean_born_charge_e": -2.5}}, "largest_shear_stress_that_the_held_shape_leaves_GPa": 1.3, "vacancies'_and_guest_anions'_sites": [{"what": "anion vacancy", "bonded_sites": ["Al", "Hf", "Hf"], "nearest_dopant_A": 2.0, "nearest_vacancy_A": 3.9}, {"what": "anion vacancy", "bonded_sites": ["Al", "Hf", "Hf"], "nearest_dopant_A": 2.1, "nearest_vacancy_A": 3.9}], "effective_polar_frequency_per_cm": 338, "ions'_part_of_the_permittivity_33": {"linear": 13.9, "between fields of ±1 MV/cm": 13.9}}}}, "changes": {"from": "Hf0.75Zr0.25O2, stress-free", "the polar phase's mean static permittivity": {"r²SCAN+rVV10": 2.5, "r²SCAN": 3.1, "PBEsol": 2.4, "LDA": 2.2, "HSE06": 3.5, "methods_agree_on_the_sign": "yes"}, "the polar phase's e33, in C/m²": {"r²SCAN+rVV10": -0.92, "r²SCAN": -1.26, "PBEsol": -0.89, "LDA": -0.8, "HSE06": -1.32, "methods_agree_on_the_sign": "yes"}, "the polar phase's d33 with its plane clamped, in pm/V": {"r²SCAN+rVV10": -3.22, "r²SCAN": -4.73, "PBEsol": -3.32, "LDA": -2.91, "HSE06": -4.86, "methods_agree_on_the_sign": "yes"}, "the tetragonal phase's mean static permittivity": {"r²SCAN+rVV10": -29.0, "r²SCAN": -62.7, "PBEsol": -42.1, "LDA": -21.2, "HSE06": -38.6, "methods_agree_on_the_sign": "yes"}, "the monoclinic phase's mean static permittivity": {"r²SCAN+rVV10": -0.2, "r²SCAN": -0.2, "PBEsol": -0.5, "LDA": -0.7, "HSE06": -0.1, "methods_agree_on_the_sign": "too close to tell"}}, "r²SCAN+rVV10_structure_of_the_polar_phase": {"cell_A": [[10.518, 0.0, 0.0], [0.0, 9.964, 0.0], [0.0, 0.0, 10.076]], "fractional_positions": {"Al": "0.9818 0.0167 0.9712; 0.7891 0.4974 0.7340; 0.4380 0.5206 0.5039; 0.5228 0.2327 0.2319", "Hf": "0.9796 0.9920 0.5048; 0.0301 0.7560 0.2610; 0.9889 0.4994 0.4998; 0.0179 0.2610 0.7496; 0.7467 0.0112 0.2502; 0.7224 0.7327 0.9757; 0.7335 0.7484 0.4968; 0.7706 0.4988 0.2424; 0.7433 0.2573 0.5197; 0.4929 0.9860 0.9915; 0.5088 0.7335 0.7328; 0.5190 0.7533 0.2518; 0.4766 0.4781 0.0228; 0.5219 0.2719 0.7563; 0.2701 0.9977 0.7586; 0.2751 0.9952 0.2486; 0.2363 0.7616 0.0073; 0.2339 0.7738 0.5108; 0.2629 0.4856 0.2591; 0.2334 0.2504 0.0057; 0.2305 0.2543 0.4944", "Zr": "0.0173 0.7645 0.7637; 0.9864 0.4936 0.9954; 0.0107 0.2471 0.2424; 0.7607 0.9812 0.7559; 0.7413 0.2522 0.0014; 0.4881 0.0040 0.5000; 0.2694 0.4918 0.7605", "O": "0.8655 0.8625 0.9015; 0.8851 0.8533 0.6275; 0.8622 0.8568 0.3522; 0.9256 0.5950 0.8215; 0.8213 0.5913 0.5754; 0.9335 0.5942 0.3249; 0.8261 0.6006 0.0773; 0.8572 0.3626 0.8697; 0.9025 0.3624 0.6229; 0.8409 0.3694 0.3800; 0.8846 0.3565 0.1217; 0.9303 0.0955 0.8213; 0.8176 0.0900 0.5854; 0.9148 0.1019 0.3390; 0.8408 0.0727 0.0801; 0.6059 0.8697 0.8651; 0.6372 0.8827 0.6194; 0.6120 0.8974 0.3688; 0.6599 0.8733 0.1196; 0.6816 0.6320 0.8064; 0.5628 0.6399 0.5603; 0.6788 0.6489 0.3279; 0.5732 0.6412 0.0816; 0.6031 0.3696 0.9160; 0.6708 0.3804 0.6617; 0.6254 0.3786 0.1718; 0.6790 0.1387 0.8438; 0.5736 0.1617 0.5876; 0.6643 0.1753 0.3410; 0.5894 0.1291 0.1013; 0.3590 0.8578 0.8776; 0.3881 0.8674 0.6266; 0.3643 0.8616 0.3759; 0.3993 0.8556 0.1243; 0.4301 0.5925 0.8479; 0.3225 0.6165 0.5969; 0.4285 0.5955 0.3338; 0.3145 0.5893 0.0881; 0.3610 0.3546 0.8879; 0.4137 0.3924 0.6408; 0.3552 0.3831 0.4070; 0.3869 0.3373 0.1493; 0.4365 0.0963 0.8280; 0.3217 0.1023 0.5802; 0.4285 0.1111 0.3259; 0.3259 0.0850 0.0687; 0.1082 0.9064 0.8950; 0.1355 0.9009 0.6385; 0.1143 0.8987 0.3874; 0.1457 0.8824 0.1439; 0.1779 0.6609 0.8354; 0.0711 0.6637 0.5811; 0.1787 0.6536 0.3407; 0.0633 0.6630 0.0792; 0.1138 0.3947 0.8744; 0.1492 0.3935 0.6225; 0.1024 0.3857 0.3713; 0.1361 0.3895 0.1246; 0.1839 0.1638 0.8224; 0.0659 0.1567 0.5724; 0.1784 0.1563 0.3182; 0.0693 0.1461 0.0652"}}, "notes_on_the_results": {"doubts": ["The polar phase's softest strain has a modulus of 46 GPa in r²SCAN+rVV10, 28 GPa in r²SCAN, 42 GPa in PBEsol, 53 GPa in LDA and 22 GPa in HSE06, so the constants d that involve it are uncertain.", "In every method the tetragonal cell has distorted with the cell's own period, and only 48 to 62% of the Hf and Zr that could have eight bonds keep them. That can halve its permittivity."]}, "run_times": ["one phase's search with PET-MAD, and its r²SCAN+rVV10 relaxations in our DFT code, 6 runs (94 atoms): 720 to 6,597 s each on 8 vCPUs (AMD EPYC, Intel Xeon).", "r²SCAN+rVV10 relaxations and responses to fields and strains, for 3 phases, in our DFT code (94 atoms): 5,586 s on 16 vCPUs (Intel Xeon).", "the phases relaxed again in r²SCAN, in our DFT code, with steps from PET-MAD (94 atoms): 213 s on 8 vCPUs (Intel Xeon).", "r²SCAN relaxations and responses to fields and strains, for 3 phases, in our DFT code (94 atoms): 2,444 s on 16 vCPUs (Intel Xeon).", "the phases relaxed again in PBEsol, in our DFT code, with steps from PET-MAD (94 atoms): 248 s on 8 vCPUs (Intel Xeon).", "PBEsol relaxations and responses to fields and strains, for 3 phases, in our DFT code (94 atoms): 1,895 s on 16 vCPUs (Intel Xeon).", "the phases relaxed again in LDA, in our DFT code, with steps from PET-MAD (94 atoms): 468 s on 8 vCPUs (Intel Xeon).", "LDA relaxations and responses to fields and strains, for 3 phases, in our DFT code (94 atoms): 1,489 s on 16 vCPUs (Intel Xeon).", "HSE06 relaxations and responses to fields and strains, for 3 phases, in our DFT code (94 atoms): 19,049 s on 16 vCPUs (Intel Xeon)."]}